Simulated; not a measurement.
{"property": "adsorption energy", "adsorbate": "SiMe2Cl2", "adsorbate_name": "dichlorodimethylsilane", "adsorbate_formula": "C2H6Cl2Si", "surface": "Ru(0001), with a full layer of H in fcc hollows", "series": ["Adsorption of the methylchlorosilanes on Ru(0001), with a full layer of H in fcc hollows, changing the number of Cl", "Adsorption of SiMe2Cl2 on Ru(0001), changing how the surface is ended"], "definition": "The energy of the slab with one adsorbate, less those of the relaxed clean slab and the free adsorbate, so that a negative one means binding. It has no zero-point, thermal or spin–orbit term.", "method": "Plane-wave PAW DFT, with a dipole correction and Gaussian smearing of 0.2 eV, extrapolated to none. r²SCAN+rVV10 relaxed the slabs at a cutoff of 570 eV with a shifted 2×2 mesh, and their energies are single points with a shifted 3×3 mesh. rev-vdW-DF2 and vdW-DF2 each relaxed the lowest structure and its references again, with no search of its own (so a looser form may be lower in it) and with the slab scaled to its own lattice, at 510 eV (570 for vdW-DF2). The free adsorbate is in a box, at Γ with 0.01 eV of smearing, relaxed from a conformer that the learned potential OrbMol chose. The DFT code's cutoffs are the middle of a smooth edge, and its single points have its search for lower electronic states. The slab's runs have no spin.", "slab": "The slab was cut from the bulk crystal, with 4 atomic layers. The lowest 2 are held at the bulk's places. Its cell has 64 Ru and 16 H, and one adsorbate on one side, which is 0.99 per nm².", "search": "The learned potential PET-MAD with D3 and another learned potential proposed poses from 240 starts and 48 further moves. DFT took a few steps in 10 trials, and went on to relax 4. The search was for the whole molecule, and didn't look for its reactions, whose products may lie much lower. Starts were put in contact, so a barrier may lie between the gas and a structure here.", "known_errors": "This sort of face wasn't checked against measurements. On others r²SCAN+rVV10 mostly bound small adsorbates too strongly, with mean errors of 23% for atoms, radicals and CO on bare metals, 31% for other molecules there and 41% on bare conducting compounds. Against the RPA on its own structures, on Cu, Ru, Mo and TiN, r²SCAN+rVV10 bound molecules more strongly by 0.42 eV on average (44%, in 38 cases), and atoms and radicals by 0.45 eV (12%, in 17). rev-vdW-DF2 did so by 21% and 13%. In 70 random cases, two searches that were at least as thorough as this one differed by over 0.05 eV in five (by up to 1.2 eV, or about 50%), and in a sixth only one of them found a minimum with the molecule whole. So a lower structure is missed in a few per cent or more. In 25 cases, 1.3 to 2 times the area moved the energy by 0.02 eV on average (1%), and 0.19 at most. On ten metallic faces two more held layers moved CO's and O's energies by 0.06 eV on average (2%), and by 0.13 at most.", "adsorption_energy_eV": {"r²SCAN+rVV10": -0.44, "rev-vdW-DF2": -0.38, "vdW-DF2": -0.38}, "agreement": "The 3 functionals agree on the sign. They span 0.06 eV, or 14% of r²SCAN+rVV10's value.", "in_r²SCAN+rVV10": {"geometry": {"about": "A bond here is a distance within 0.4 Å of the sum of two covalent radii, or 0.3 Å with H.", "binding": "No atom of it is within bonding distance of the surface, and it has no ordinary hydrogen bond.", "pair_that_comes_nearest_to_a_bond_ang": {"adsorbate H to surface Ru": 3.06}, "height_of_its_lowest_Cl_over_the_outermost_Ru_ang": 3.85, "largest_move_in_the_slab_but_for_H_ang": {"Ru": 0.0}, "shortest_distance_to_its_periodic_images_ang": 6.79}, "parts_of_the_energy_eV": {"straining_the_slab": 0.0, "straining_the_adsorbate": 0.0, "joining_the_two_in_those_shapes": -0.44}, "rVV10's_term_within_the_whole_eV": -0.36, "bader_charges_e": {"net_on_the_adsorbate's_atoms": -0.01}, "dipole_of_the_free_adsorbate_debye": 2.35, "work_function_clean_and_covered_eV": [5.08, 4.45], "d_band_centre_of_the_clean_site_from_the_fermi_level_eV": {"Ru": -1.82}, "structure": {"about": "In Å, from the slab's nearest atom, with z along the outward normal.", "cell_ang": [[10.788, 0.0, 0.0], [-5.394, 9.343, 0.0], [0.0, 0.0, 28.0]], "adsorbate": ["Si -2.73 1.57 3.62", "C -1.19 0.70 3.11", "H -0.31 1.22 3.49", "H -1.18 -0.33 3.49", "H -1.12 0.65 2.02", "C -2.97 1.71 5.45", "H -3.01 0.71 5.90", "H -3.90 2.23 5.68", "H -2.14 2.25 5.90", "Cl -4.36 0.58 2.83", "Cl -2.72 3.47 2.83"], "nearest_atoms_of_the_slab": ["H 0.00 0.00 0.00", "H -1.35 2.33 0.01", "H -2.69 0.00 0.01", "Ru -1.36 0.78 -1.03", "H -5.41 0.00 0.00", "H -2.70 4.69 0.00", "H -4.06 2.34 0.01", "H 1.34 2.34 0.01", "H -1.35 -2.33 0.01", "Ru -2.71 3.12 -1.03", "Ru -4.05 0.79 -1.03"]}}, "as_the_other_functionals_relaxed_it": {"rev-vdW-DF2": {"lattice_longer_by_percent": 0.5, "distance_from_its_H_to_Ru_ang": 3.1}, "vdW-DF2": {"lattice_longer_by_percent": 3.6, "distance_from_its_H_to_Ru_ang": 3.21}}, "orbital_levels_from_the_vacuum_eV": {"about": "An empty level within 1.2 eV of the vacuum is left out.", "r²SCAN+rVV10": {"free_adsorbate": {"highest_filled": -7.6}}}, "runs_below": "They are those on the slab with its adsorbate, and any that ran out of memory. The references' had like inputs, and are left out with their warnings. The first steps were stopped after six on purpose, which the DFT code can call a failure.", "run_times": ["relaxations with a learned potential, and not DFT (91 atoms): 20 s on one shared H100.", "search for poses with the learned potential PET-MAD-S 1.6.0 and D3 (91 atoms): 1,310 s on 16 vCPUs (AMD EPYC).", "r²SCAN+rVV10 first steps from several poses in the DFT code, 3 runs (91 atoms): 1,511 to 2,776 s each on 8 vCPUs (Intel Xeon).", "r²SCAN+rVV10 relaxation, 3 runs (91 atoms): 60 to 143 s each on 8 vCPUs (AMD EPYC, Intel Xeon).", "r²SCAN+rVV10 single point, 4 runs (91 atoms): 395 to 1,077 s each on 8 vCPUs (AMD EPYC, Intel Xeon).", "rev-vdW-DF2 relaxation (91 atoms): 160 s on 8 vCPUs (AMD EPYC).", "rev-vdW-DF2 single point (91 atoms): 88 s on 8 vCPUs (AMD EPYC).", "vdW-DF2 relaxation (91 atoms): 367 s on 8 vCPUs (AMD EPYC).", "vdW-DF2 single point (91 atoms): 117 s on 8 vCPUs (AMD EPYC)."]}